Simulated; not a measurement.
{"material": "amorphous SiO₂/largely crystalline HfO₂ with an oxide layer of 75% Na and 25% Sn", "family": "dipole layers between amorphous silica and largely crystalline hafnia", "design": {"dopant": "Sn", "codopant": "Na", "share": 75}, "added_cations_1e14_per_cm2": {"Na": 5.44, "Sn": 1.81}, "method": "Learned potentials made this structure. NEP89 quenched the two films, and PET-MAD relaxed them, and then, with every mass set to 25 u, melted the middle of the stack at 5000 K, held it at 3200 K for 4.5 ps, cooled it to 1400 K in 9 ps and then to 100 K, and relaxed it. r²SCAN at 500 eV (PAW, Γ point, dipole correction) then relaxed it for up to 12 steps, towards 0.12 eV/Å. Atoms tagged 0 stayed where the potentials put them, and those tagged 2 moved as one body. The undoped stacks' and crystalline oxides' values were calculated beforehand in the DFT code, with the same PAW files. A threshold shift is the vacuum step of a blank, which is the same stack with a layer of HfO₂, less this stack's.", "check_against_measurements": "This method missed its check: for six elements, differences between mean shifts were 0.32 V off, where 0.25 was allowed and predicting no change gives 0.44. That supports a large change's direction, and not its size. The other quantities are unchecked. No measured shift was compared for Na. No measured shift was compared for Sn.", "limits": "There is no silicon channel, gate metal or fixed charge, and the layer was put at the interface by hand. The potentials have no explicit long-range electrostatics. PET-MAD's energies favour large dipoles more than r²SCAN's do, so it probably exaggerates differences between layers. The slab's free faces can set its gap. The melt's height is fixed by an assumed volume for each oxide, which the added thickness mostly repeats.", "note": "This is one small glass. Its step scatters from glass to glass by 0.6 to 1.2 V, depending on the layer, so only the mean of many is a prediction. A state's shares are as the DFT code divides it among the atoms, and another division would give other shares.", "zero_of_the_shifts": "The blank only adds HfO₂ to HfO₂, which should shift nothing, yet its vacuum step lies 0.26 ± 0.05 V from that of the stack with no layer, for an unknown cause. So the zero of these shifts is unsure by about that much, and those from the blank were mostly more negative than the measured ones.", "threshold_shift_of_all_cells_V": {"mean": -1.238, "standard_error": 0.077, "cells": 121, "mean_from_the_stack_with_no_layer": -0.966}, "r2SCAN": {"vacuum_step_hafnia_less_silica_eV": 0.341, "slab_gap_eV": 2.911, "highest_filled_state_shares": {"O": 0.96, "Si": 0.0, "Hf": 0.04, "Na": 0.0, "Sn": 0.0}, "lowest_empty_state_shares": {"O": 0.59, "Si": 0.03, "Hf": 0.08, "Na": 0.03, "Sn": 0.28}, "threshold_shift_V": -2.163, "largest_force_left_eV_per_angstrom": 0.076, "dopants": {"Na": {"effective_coordination_number": 4.49, "oxygen_bond_angstrom": 2.406, "share_of_its_oxygens_on_Si": 0.48, "share_of_its_oxygens_on_Hf": 0.67}, "Sn": {"effective_coordination_number": 4.79, "oxygen_bond_angstrom": 2.03, "share_of_its_oxygens_on_Si": 0.25, "share_of_its_oxygens_on_Hf": 0.62}}, "Si_O_Si_bridges": 44, "oxygens_on_one_Si": 9, "O_O_bonds": 0}, "structure_from_the_learned_potentials": {"cell_angstrom": [10.5, 10.5, 28.0], "elements": "O O Si O O O O O O Si Si Si Si O O Si O Si O O O Si Si O O Si O O Si O O O O Si O Si Si O O Si O O O O O O O O Si O O O Si O O O O Si Si Si Si O Si Si O O O O O Si O O Hf O O Hf O Hf Hf O O O Hf Hf O O Hf O Hf O Hf O O O Hf O Hf O O O O O Hf O O O O O O O O O O O O O O O O Hf O O Hf Hf O O O Hf O O Hf Hf O O O Hf O O Hf Hf O Hf Hf Hf Na O Sn O Sn O O O O Na Na Na O Na Na", "tags": "110010010100100011101110111010101001111001101001011001010110000100111010212121212121211122222212111112212222111211112111111211222211222212212122111111111111111", "positions_angstrom": [[1.825, 3.278, 14.348], [4.328, 8.624, 9.705], [0.344, 5.976, 6.04], [9.718, 9.804, 5.229], [4.204, 2.573, 10.165], [4.152, 6.838, 7.727], [7.251, 0.693, 5.113], [8.442, 3.753, 11.54], [0.529, 8.757, 7.347], [7.104, 10.16, 11.189], [0.458, 9.596, 8.72], [3.5, 6.407, 6.3], [4.085, 5.666, 11.399], [6.832, 5.11, 6.59], [0.654, 3.058, 7.772], [5.507, 4.121, 6.459], [6.913, 10.331, 9.6], [9.67, 8.665, 11.256], [8.168, 5.1, 9.148], [6.113, 8.684, 7.733], [0.085, 9.503, 12.337], [5.286, 3.616, 9.552], [2.847, 2.86, 10.998], [4.323, 5.068, 5.843], [9.418, 2.489, 9.582], [2.942, 8.344, 10.533], [4.864, 4.781, 12.609], [5.189, 3.599, 7.967], [0.417, 2.124, 9.048], [5.562, 2.706, 5.587], [2.832, 1.849, 12.28], [8.28, 10.356, 7.316], [7.741, 1.03, 11.783], [6.818, 10.139, 8.0], [4.544, 0.043, 5.197], [2.323, 1.838, 13.803], [5.848, 4.213, 13.715], [10.106, 7.145, 11.687], [9.734, 9.193, 9.703], [5.759, 1.071, 5.75], [3.595, 9.379, 7.347], [1.864, 6.402, 13.928], [6.765, 2.99, 9.818], [9.48, 6.137, 6.97], [3.51, 1.326, 14.809], [8.721, 3.647, 7.32], [3.735, 7.748, 5.338], [2.891, 6.738, 10.802], [0.486, 8.895, 5.713], [1.509, 2.418, 10.178], [2.794, 4.42, 11.385], [1.92, 6.02, 6.518], [4.563, 8.34, 8.151], [9.287, 2.236, 13.528], [1.916, 9.595, 5.268], [5.046, 5.121, 10.132], [0.292, 7.362, 5.144], [4.768, 8.589, 12.588], [8.075, 2.452, 12.527], [8.717, 0.44, 5.845], [3.476, 9.358, 5.719], [0.119, 4.393, 5.562], [10.071, 3.192, 6.556], [8.257, 3.598, 9.91], [9.642, 1.796, 5.843], [0.574, 0.648, 8.343], [3.234, 8.973, 12.044], [1.731, 9.037, 9.695], [6.647, 2.826, 13.245], [8.234, 5.179, 7.457], [8.056, 8.863, 11.526], [5.866, 0.78, 7.346], [6.446, 6.011, 21.36], [6.428, 10.296, 16.765], [4.698, 7.125, 21.069], [3.427, 3.295, 16.195], [6.445, 4.638, 22.832], [4.72, 6.06, 18.408], [1.199, 3.348, 22.46], [4.069, 6.998, 16.529], [2.948, 4.639, 22.831], [1.064, 10.238, 17.495], [8.198, 8.598, 22.456], [1.059, 1.475, 18.549], [1.2, 9.853, 20.874], [8.281, 5.445, 17.272], [8.618, 4.19, 18.844], [4.441, 1.928, 17.262], [2.946, 6.011, 21.358], [2.947, 9.888, 22.832], [9.948, 0.765, 21.356], [9.947, 4.641, 22.833], [2.948, 2.198, 22.887], [6.448, 7.448, 22.885], [7.714, 7.304, 18.163], [1.199, 4.602, 20.876], [8.517, 5.867, 15.288], [2.888, 6.02, 19.222], [0.866, 6.991, 17.339], [1.662, 2.066, 16.681], [4.962, 3.704, 14.945], [8.196, 4.603, 20.877], [8.198, 3.347, 22.46], [5.789, 7.921, 18.182], [9.948, 2.2, 22.884], [2.947, 7.447, 22.883], [4.698, 1.876, 21.07], [9.948, 7.45, 22.884], [9.282, 1.134, 16.362], [8.703, 8.999, 18.102], [5.083, 7.107, 11.994], [8.196, 9.852, 20.872], [9.631, 7.324, 14.575], [9.821, 0.83, 19.23], [7.286, 7.463, 16.14], [2.892, 0.896, 19.222], [8.197, 7.127, 21.069], [9.825, 6.014, 19.248], [6.637, 5.769, 19.219], [8.133, 0.52, 18.004], [3.855, 9.682, 16.902], [6.471, 0.643, 19.232], [10.326, 2.396, 15.233], [6.447, 0.762, 21.36], [1.113, 0.846, 14.313], [2.106, 4.823, 16.715], [9.947, 9.891, 22.826], [1.199, 8.598, 22.456], [4.697, 9.849, 20.875], [1.199, 1.879, 21.069], [5.524, 8.581, 16.174], [1.12, 5.329, 18.509], [4.698, 4.6, 20.874], [6.448, 2.198, 22.886], [6.448, 9.889, 22.831], [4.698, 8.595, 22.459], [0.085, 3.515, 18.514], [8.197, 1.878, 21.068], [2.947, 0.762, 21.36], [2.241, 10.464, 15.962], [1.197, 7.128, 21.068], [4.71, 0.388, 18.357], [9.946, 6.013, 21.36], [4.698, 3.347, 22.458], [0.44, 8.646, 19.033], [9.698, 4.281, 15.296], [0.648, 7.906, 13.412], [1.623, 8.72, 15.104], [2.193, 6.757, 15.882], [4.968, 8.766, 14.195], [5.734, 9.812, 11.996], [7.043, 5.268, 14.082], [4.644, 4.447, 17.429], [9.851, 9.089, 16.125], [0.925, 4.726, 12.753], [7.358, 6.41, 11.65], [7.836, 2.61, 18.127], [6.349, 3.15, 16.688], [5.526, 0.846, 13.925]]}, "structure_after_r2SCAN": {"cell_angstrom": [10.5, 10.5, 28.0], "elements": "O O Si O O O O O O Si Si Si Si O O Si O Si O O O Si Si O O Si O O Si O O O O Si O Si Si O O Si O O O O O O O O Si O O O Si O O O O Si Si Si Si O Si Si O O O O O Si O O Hf O O Hf O Hf Hf O O O Hf Hf O O Hf O Hf O Hf O O O Hf O Hf O O O O O Hf O O O O O O O O O O O O O O O O Hf O O Hf Hf O O O Hf O O Hf Hf O O O Hf O O Hf Hf O Hf Hf Hf Na O Sn O Sn O O O O Na Na Na O Na Na", "tags": "110010010100100011101110111010101001111001101001011001010110000100111010212121212121211122222212111112212222111211112111111211222211222212212122111111111111111", "positions_angstrom": [[1.61, 3.524, 14.28], [4.298, 8.652, 9.688], [0.344, 5.976, 6.04], [9.718, 9.804, 5.229], [4.168, 2.604, 10.171], [4.152, 6.838, 7.727], [7.251, 0.693, 5.113], [8.367, 3.805, 11.556], [0.529, 8.757, 7.347], [6.975, 10.264, 11.191], [0.458, 9.596, 8.72], [3.5, 6.407, 6.3], [3.975, 5.739, 11.355], [6.832, 5.11, 6.59], [0.654, 3.058, 7.772], [5.507, 4.121, 6.459], [6.852, 10.398, 9.586], [9.538, 8.741, 11.184], [8.167, 5.114, 9.136], [6.113, 8.684, 7.733], [-0.046, 9.607, 12.229], [5.259, 3.64, 9.565], [2.786, 2.913, 10.962], [4.323, 5.068, 5.843], [9.399, 2.526, 9.592], [2.908, 8.41, 10.519], [4.481, 4.96, 12.724], [5.189, 3.599, 7.967], [0.384, 2.122, 9.043], [5.562, 2.706, 5.587], [2.725, 2.021, 12.315], [8.28, 10.356, 7.316], [7.583, 1.145, 11.776], [6.818, 10.139, 8.0], [4.544, 0.043, 5.197], [2.102, 2.053, 13.795], [5.558, 4.338, 13.715], [9.914, 7.224, 11.664], [9.675, 9.198, 9.623], [5.759, 1.071, 5.75], [3.595, 9.379, 7.347], [1.535, 6.583, 13.937], [6.74, 3.02, 9.809], [9.48, 6.137, 6.97], [3.219, 1.525, 14.857], [8.721, 3.647, 7.32], [3.735, 7.748, 5.338], [2.81, 6.808, 10.762], [0.486, 8.895, 5.713], [1.48, 2.382, 10.16], [2.681, 4.496, 11.192], [1.92, 6.02, 6.518], [4.563, 8.34, 8.151], [8.859, 2.364, 13.703], [1.916, 9.595, 5.268], [5.044, 5.136, 10.196], [0.292, 7.362, 5.144], [4.655, 8.689, 12.581], [7.807, 2.571, 12.543], [8.717, 0.44, 5.845], [3.476, 9.358, 5.719], [0.119, 4.393, 5.562], [10.071, 3.192, 6.556], [8.228, 3.626, 9.928], [9.642, 1.796, 5.843], [0.574, 0.648, 8.343], [3.145, 9.071, 11.996], [1.699, 9.072, 9.679], [6.316, 3.0, 13.077], [8.234, 5.179, 7.457], [7.942, 8.973, 11.479], [5.866, 0.78, 7.346], [5.859, 6.353, 21.298], [6.282, 10.558, 16.429], [4.11, 7.466, 21.007], [3.061, 3.564, 16.186], [5.858, 4.98, 22.77], [4.193, 6.446, 18.393], [0.612, 3.689, 22.398], [3.585, 7.378, 16.561], [2.361, 4.98, 22.769], [0.68, 10.412, 17.431], [7.61, 8.939, 22.394], [0.419, 1.704, 18.378], [0.613, 10.194, 20.811], [7.764, 5.553, 17.225], [8.11, 4.38, 18.838], [4.047, 2.287, 17.351], [2.359, 6.353, 21.296], [2.36, 10.23, 22.77], [9.36, 1.106, 21.294], [9.36, 4.982, 22.771], [2.36, 2.539, 22.825], [5.86, 7.789, 22.823], [7.316, 7.488, 18.172], [0.612, 4.944, 20.814], [8.16, 6.072, 15.286], [2.315, 6.363, 19.151], [0.285, 7.205, 17.213], [1.321, 2.307, 16.612], [4.73, 3.809, 14.975], [7.608, 4.944, 20.815], [7.61, 3.689, 22.398], [5.404, 8.244, 18.153], [9.36, 2.541, 22.822], [2.359, 7.789, 22.821], [4.11, 2.218, 21.008], [9.36, 7.792, 22.822], [9.158, 1.551, 16.573], [8.236, 9.227, 18.077], [4.995, 7.215, 11.964], [7.608, 10.194, 20.81], [9.233, 7.551, 14.509], [9.262, 1.059, 19.2], [6.921, 7.652, 16.142], [2.267, 1.269, 19.178], [7.61, 7.468, 21.006], [9.236, 6.323, 19.161], [6.087, 6.059, 19.17], [7.619, 0.746, 17.934], [3.554, 10.059, 16.901], [5.934, 0.864, 19.131], [10.077, 2.698, 15.246], [5.86, 1.103, 21.298], [0.832, 1.106, 14.245], [1.631, 5.044, 16.711], [9.359, 10.232, 22.764], [0.611, 8.939, 22.394], [4.11, 10.191, 20.813], [0.612, 2.221, 21.007], [5.231, 8.872, 16.177], [0.571, 5.602, 18.457], [4.111, 4.942, 20.812], [5.861, 2.539, 22.824], [5.861, 10.23, 22.769], [4.111, 8.937, 22.396], [-0.435, 3.783, 18.464], [7.61, 2.22, 21.006], [2.36, 1.103, 21.298], [1.875, 10.683, 15.923], [0.61, 7.469, 21.006], [4.083, 0.738, 18.466], [9.359, 6.354, 21.298], [4.111, 3.688, 22.396], [-0.065, 8.933, 19.015], [9.433, 4.571, 15.277], [0.32, 8.068, 13.437], [1.272, 8.928, 15.083], [1.768, 6.959, 15.892], [4.748, 8.886, 14.184], [5.624, 9.902, 11.994], [6.772, 5.389, 14.036], [4.145, 4.862, 17.362], [9.512, 9.184, 16.191], [0.856, 5.0, 12.523], [7.273, 6.56, 11.779], [7.337, 2.817, 18.105], [5.9, 3.669, 16.837], [5.383, 1.076, 14.31]]}, "run_times": ["melt and quench of 2 cells with the learned potential PET-MAD, 64 runs (159 atoms): 3,221 to 5,228 s each on 4 vCPUs (AMD EPYC, Intel Xeon).", "r²SCAN relaxation, 124 runs (159 atoms): 97 to 925 s each on 16 vCPUs (AMD EPYC, Intel Xeon).", "HSE06 single point, 4 runs (159 atoms): 355 to 766 s each on 16 vCPUs (AMD EPYC, Intel Xeon)."]}